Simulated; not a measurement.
{"formula": "C13H17Cl2NO", "space_group": "P2_1", "property": "effective masses", "method": {"name": "r²SCAN+rVV10 without spin–orbit coupling or phonons, as the bare bands' conductivity masses, averaged over each edge's carriers at 300 K", "program": "The DFT code and BoltzTraP2 26.3.1"}, "notes": ["A carrier's mass is the harmonic mean over directions.", "The distance to the next band is the least at one k-point, among the states within 0.1 eV of the edge.", "Values are capped at 50 mₑ. A heavier mass is only rough, and the interpolation's noise can make it far too light.", "Coordinates of k are in the reciprocal axes of the conventional cell.", "The remaining notes are on the crystal's structure and ground state.", "In a crystal of molecules, the gap in r²SCAN+rVV10 was typically 35 to 45% narrower than by G₀W₀ in our tests."], "caution": "Some of these results are doubtful; see the notes after them.", "values": {"electron_mass_mₑ": 12, "electron_masses_by_direction_mₑ": {"along b": 6.8, "at 2° from [10−1]": 13, "at 16° from [101]": 49}, "electron_density_of_states_mass_mₑ": 12, "effective_density_of_conduction_states_at_300_K_per_cm3": 9.9e+20, "conduction_bottom_at": "Γ", "distance_to_the_next_conduction_band_eV": 0.0, "hole_mass_mₑ": 11, "hole_masses_by_direction_mₑ": {"at 2° from a": 6.4, "along b": 9.3, "at 2° from the normal to the ab plane": "over 50"}, "hole_density_of_states_mass_mₑ": 13, "effective_density_of_valence_states_at_300_K_per_cm3": 1.1e+21, "valence_top_at": "near k = (0, 0.33, 0.5)", "distance_to_the_next_valence_band_eV": 0.0}, "structure": {"cell": {"a": 8.24, "b": 6.99, "c": 11.342, "beta": 102.97}, "sites": [["C", "2a", 0.0209, 0, 0.3001], ["C", "2a", 0.0898, 0.1641, 0.7415], ["C", "2a", 0.0787, 0.5981, 0.3254], ["C", "2a", 0.1192, 0.3629, 0.6907], ["C", "2a", 0.1897, 0.9179, 0.3623], ["C", "2a", 0.2208, 0.5856, 0.0955], ["C", "2a", 0.224, 0.7237, 0.3061], ["C", "2a", 0.2444, 0.7397, 0.1765], ["C", "2a", 0.2567, 0.5988, 0.9819], ["C", "2a", 0.303, 0.9098, 0.136], ["C", "2a", 0.314, 0.7696, 0.944], ["C", "2a", 0.3357, 0.9259, 0.0216], ["C", "2a", 0.4616, 0.2276, 0.6287], ["H", "2a", 0.0029, 0.1371, 0.3418], ["H", "2a", 0.0187, 0.0289, 0.2048], ["H", "2a", 0.0927, 0.1758, 0.8382], ["H", "2a", 0.1247, 0.3485, 0.5958], ["H", "2a", 0.1818, 0.0588, 0.7279], ["H", "2a", 0.2396, 0.4204, 0.7381], ["H", "2a", 0.1916, 0.8908, 0.4578], ["H", "2a", 0.2402, 0.4737, 0.9243], ["H", "2a", 0.2902, 0.019, 0.36], ["H", "2a", 0.3281, 0.032, 0.196], ["H", "2a", 0.3424, 0.7781, 0.8551], ["H", "2a", 0.381, 0.0609, 0.9946], ["H", "2a", 0.3634, 0.1726, 0.5561], ["H", "2a", 0.3745, 0.6542, 0.4751], ["H", "2a", 0.3893, 0.4933, 0.3675], ["H", "2a", 0.4378, 0.1861, 0.7155], ["H", "2a", 0.4687, 0.3826, 0.6225], ["O", "2a", 0.1018, 0.4767, 0.4038], ["N", "2a", 0.3802, 0.6389, 0.3842], ["Cl", "2a", 0.1441, 0.3676, 0.1324], ["Cl", "2a", 0.447, 0.7516, 0.6538]], "relaxed_in": "r²SCAN+rVV10", "starting_structure": "a measured one from the Crystallography Open Database"}, "ground_state": {"method": "r²SCAN+rVV10", "program": "dft", "energy_above_hull_meV_per_atom": 164, "magnetic_order": "none"}, "notes_on_the_results": {"notes": ["Holes, whose edge lies at a point near k = (0, 0.33, 0.5): 6.42 mₑ at 2° from a, 9.31 along b and 59 at 2° from the normal to the ab plane, with a harmonic mean of 10.7. Their density-of-states mass, with all bands and valleys, is 12.6 mₑ. At the edge's own wavevector, the next band lies 0.03 eV lower. Among the states within 0.1 eV of the edge, that vertical distance falls to zero.", "HSE06 puts the conduction bottom at zone-boundary point k = (0.5, 0, 0), so the electrons' masses may differ from these.", "HSE06 puts the valence top at Γ, so the holes' masses may differ from these."], "on_the_method": {"known_error": "We have no test on crystals of molecules or on bands as narrow as its electrons' and holes', whose masses depend strongly on the functional, and whose real carriers often hop as small polarons."}}, "run_times": {"this_property": ["r²SCAN+rVV10 single point with band energies, 6 runs (68 atoms, 18 k-points): from 16 s (bands at 28 k-points) to 81 s (bands at 320 k-points) on 16 vCPUs, summing to 4.6 min.", "BoltzTraP2, band interpolation and Boltzmann transport (68 atoms, 16 bands, 260 irreducible k-points): 5 s on 4 vCPUs (AMD EPYC).", "Together these used 73 vCPU-minutes."]}}